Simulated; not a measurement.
{"formula": "Rb2LiCuCl6", "space_group": "Fm-3m", "property": "Bader charges", "method": {"name": "r²SCAN, with Bader's analysis of the density", "program": "our DFT code", "known_error": "In our tests on over 100 crystals, our DFT code's and VASP's mean charges of an element differed by 0.01 e in the median, and by about 0.3 e at most, in perchlorates, where our DFT code's match a calculation with all the electrons."}, "notes": ["A Bader charge is not an oxidation state: in a salt it's usually smaller, and in an alloy it also counts how the atoms share the space.", "Our own script averages the atoms' charges, and gives any maximum of the density on a bond between two like atoms of a non-metal or metalloid to those atoms.", "The remaining notes are on the crystal's structure and ground state.", "r²SCAN can choose the wrong magnetic order, or give one to a crystal that really has none."], "caution": "The crystal's structure or ground state is in some doubt; see the notes after the results.", "values": {"mean_charges_e": {"Rb": 0.88, "Li": 0.92, "Cu": 1.17, "Cl": -0.64}, "mean_basin_volumes_Å3": {"Rb": 26.4, "Li": 3.8, "Cu": 9.4, "Cl": 29.1}}, "structure": {"cell": {"a": 9.87}, "sites": [["Rb", "8c", 0.25, 0.25, 0.25], ["Li", "4a", 0, 0, 0], ["Cu", "4b", 0.5, 0.5, 0.5], ["Cl", "24e", 0.2609, 0, 0]], "relaxed_in": "r²SCAN", "starting_structure": "a calculated one from the Alexandria database"}, "ground_state": {"method": "r²SCAN", "program": "our DFT code", "energy_above_hull_meV_per_atom": 30, "magnetic_order": "antiferromagnetic"}, "notes_on_the_results": {"notes": ["The remaining notes are on the crystal's structure and ground state.", "Without a U, the gap in r²SCAN of a compound with moments on an open d shell can be several times too narrow."]}, "run_times": {"this_property": ["Our DFT code, r²SCAN single point with Bader charges (20 atoms, 96 k-points, spin-polarised): 23 s on 16 vCPUs (Intel Xeon)."]}}